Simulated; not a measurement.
{"formula": "Mg16PtZn12", "space_group": "Cm", "property": "electric field gradients and quadrupole couplings", "method": {"name": "r²SCAN", "program": "dft", "known_error": "These runs use's own PAW data, which differ from the ground state's."}, "notes": ["The gradients are for atoms at rest. Vzz is the tensor's principal value of largest size. A coupling is the size of eQVzz/h, for the isotope's tabulated quadrupole moment Q (Stone, IAEA, INDC(NDS)-0833, 2021). A site's number counts its element's sites in the structure's order.", "Spin–orbit coupling is left out, which can move the gradients at and beside Pt. In our tests it moved some heavy elements' by next to nothing, and Bi's in Bi₂Se₃ by over half.", "We haven't compared a gradient at Pt with measurement, so the known error doesn't cover it."], "caution": "Some of these results are doubtful; see the notes after them.", "values": {"sites": {"Mg1": {"Vzz_1e21_V_per_m2": -0.22, "asymmetry": 0.48, "isotope": "25Mg", "quadrupole_coupling_size_MHz": 1.07, "highest_NQR_line_MHz": 0.308}, "Mg2": {"Vzz_1e21_V_per_m2": 0.63, "asymmetry": 0.78, "isotope": "25Mg", "quadrupole_coupling_size_MHz": 3.02, "highest_NQR_line_MHz": 0.827}, "Mg3": {"Vzz_1e21_V_per_m2": -1.52, "asymmetry": 0.8, "isotope": "25Mg", "quadrupole_coupling_size_MHz": 7.32, "highest_NQR_line_MHz": 2.0}, "Mg4": {"Vzz_1e21_V_per_m2": 0.6, "asymmetry": 0.62, "isotope": "25Mg", "quadrupole_coupling_size_MHz": 2.91, "highest_NQR_line_MHz": 0.82}, "Mg5": {"Vzz_1e21_V_per_m2": 0.25, "asymmetry": 0.22, "isotope": "25Mg", "quadrupole_coupling_size_MHz": 1.22, "highest_NQR_line_MHz": 0.362}, "Mg6": {"Vzz_1e21_V_per_m2": 0.7, "asymmetry": 0.36, "isotope": "25Mg", "quadrupole_coupling_size_MHz": 3.38, "highest_NQR_line_MHz": 0.991}, "Mg7": {"Vzz_1e21_V_per_m2": -0.77, "asymmetry": 0.94, "isotope": "25Mg", "quadrupole_coupling_size_MHz": 3.69, "highest_NQR_line_MHz": 0.986}, "Mg8": {"Vzz_1e21_V_per_m2": 0.56, "asymmetry": 0.75, "isotope": "25Mg", "quadrupole_coupling_size_MHz": 2.68, "highest_NQR_line_MHz": 0.739}, "Mg9": {"Vzz_1e21_V_per_m2": 0.45, "asymmetry": 0.77, "isotope": "25Mg", "quadrupole_coupling_size_MHz": 2.18, "highest_NQR_line_MHz": 0.598}, "Mg10": {"Vzz_1e21_V_per_m2": -1.57, "asymmetry": 0.51, "isotope": "25Mg", "quadrupole_coupling_size_MHz": 7.57, "highest_NQR_line_MHz": 2.17}, "Pt": {"Vzz_1e21_V_per_m2": 13.5, "asymmetry": 0.53, "Vzz_axis": "towards a neighbouring Mg"}, "Zn1": {"Vzz_1e21_V_per_m2": -2.45, "asymmetry": 0.46, "isotope": "67Zn", "quadrupole_coupling_size_MHz": 7.21, "highest_NQR_line_MHz": 2.08}, "Zn2": {"Vzz_1e21_V_per_m2": -2.36, "asymmetry": 0.16, "isotope": "67Zn", "quadrupole_coupling_size_MHz": 6.95, "highest_NQR_line_MHz": 2.08}, "Zn3": {"Vzz_1e21_V_per_m2": 1.07, "asymmetry": 0.99, "isotope": "67Zn", "quadrupole_coupling_size_MHz": 3.14, "highest_NQR_line_MHz": 0.833}, "Zn4": {"Vzz_1e21_V_per_m2": -2.18, "asymmetry": 0.47, "isotope": "67Zn", "quadrupole_coupling_size_MHz": 6.43, "highest_NQR_line_MHz": 1.86}, "Zn5": {"Vzz_1e21_V_per_m2": 1.2, "asymmetry": 0.88, "isotope": "67Zn", "quadrupole_coupling_size_MHz": 3.53, "highest_NQR_line_MHz": 0.951}, "Zn6": {"Vzz_1e21_V_per_m2": 1.29, "asymmetry": 0.45, "isotope": "67Zn", "quadrupole_coupling_size_MHz": 3.82, "highest_NQR_line_MHz": 1.1}, "Zn7": {"Vzz_1e21_V_per_m2": 1.82, "asymmetry": 0.11, "isotope": "67Zn", "quadrupole_coupling_size_MHz": 5.37, "highest_NQR_line_MHz": 1.61}}}, "structure": {"cell": {"a": 10.161, "b": 13.898, "c": 8.807, "beta": 123.98}, "sites": [["Mg", "2a", 0, 0, 0], ["Mg", "2a", 0.0623, 0, 0.6872], ["Mg", "2a", 0.3264, 0, 0.3501], ["Mg", "2a", 0.6086, 0, 0.3224], ["Mg", "4b", 0.0246, 0.2994, 0.3324], ["Mg", "4b", 0.0313, 0.3818, 0.995], ["Mg", "4b", 0.2163, 0.1887, 0.6933], ["Mg", "4b", 0.3223, 0.3193, 0.0086], ["Mg", "4b", 0.3481, 0.3451, 0.4171], ["Mg", "4b", 0.464, 0.1546, 0.6192], ["Pt", "2a", 0.3309, 0, 0.668], ["Zn", "2a", 0.6507, 0, 0.8326], ["Zn", "2a", 0.8134, 0, 0.185], ["Zn", "4b", 0.0162, 0.1876, 0.835], ["Zn", "4b", 0.0857, 0.093, 0.3663], ["Zn", "4b", 0.1794, 0.191, 0.1954], ["Zn", "4b", 0.2532, 0.4022, 0.6584], ["Zn", "4b", 0.2835, 0.0933, 0.0335]], "relaxed_in": "r²SCAN", "starting_structure": "a calculated one from the Alexandria database"}, "ground_state": {"method": "r²SCAN", "program": "dft", "energy_above_hull_meV_per_atom": 41, "magnetic_order": "none"}, "notes_on_the_results": {"notes": ["By Löwdin's projections in the DFT code, Pt's d orbitals hold 9.46 electrons, and dxy + dx²−y² − (dxz + dyz)/2 − dz² is −0.03, with z along the axis of Vzz. These counts move charge from anions to cations, so they compare only between sites with like neighbours, and to about 0.03 electron. A positive imbalance makes Vzz more positive, but uneven p orbitals, which aren't counted, often outweigh it.", "The gradient at Pt is what is left of large parts that cancel.", "At Mg1, Mg2, Mg3, Mg4, Mg5, Mg6, Mg7, Mg8, Mg9, Mg10, Zn1, Zn2, Zn3, Zn4, Zn5, Zn6 and Zn7, a coarser mesh of k-points may change the gradient by up to a quarter, or by 0.04 × 10²¹ V/m² where it is small.", "Where the asymmetry is near 1, Vzz's sign and axis say little."]}, "run_times": {"this_property": ["r²SCAN single point with electric field gradients (29 atoms, 200 k-points): 65 s on 16 vCPUs (Intel Xeon).", "r²SCAN single point with electric field gradients on a coarser k-mesh as a check (29 atoms, 96 k-points): 2.1 min on 4 vCPUs (Intel Xeon).", "r²SCAN single point (29 atoms, 180 k-points): 2.2 min on 16 vCPUs (Intel Xeon).", "Together these used 61 vCPU-minutes."]}}